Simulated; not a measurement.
{"formula": "SiS0.222Se1.778", "space_group": "Ibam", "property": "random alloy", "of": {"alloy": "Si(S1-xSex)2", "x": 0.889}, "method": {"name": "r²SCAN+rVV10 on a special quasirandom cell of 108 atoms, at 0 K and without the entropy of mixing; the gap is HSE06's without spin–orbit coupling, self-consistent on one k-point, plus what a dense mesh adds in the end members, and with degenerate band edges averaged", "program": "The DFT code, and icet 4.0 for the arrangement", "known_error": "In our tests on 150 semiconductors to which it gave 1 to 4 eV, HSE06 missed the measured gap by 0.3 eV on average, and was up to about 1 eV too narrow in ionic ones; in 15 alloys, mostly of tetrahedral semiconductors, its bowing was 0.2 eV off on average."}, "notes": ["A point with no name holds a band edge of an end member, and in the alloy may lie on a valley's slope.", "The distances are means over each shared site's 2 nearest atoms.", "The formation energy is relative to diamond Si, trigonal Se and orthorhombic S₈.", "Our list of phases has no other structure of this formula, so none was compared.", "Coordinates of k are in the reciprocal axes of the conventional cell."], "values": {"band_gap_eV": 2.73, "band_gap_with_spin_orbit_eV": 2.73, "gap_type": "indirect", "valence_top_at": "near k = (0.55, 0, 0)", "conduction_bottom_at": "zone-boundary point k = (0, 1, 0)", "least_direct_gap_eV": 2.97, "gaps_to_the_conduction_edge_at_other_points_eV": {"near k = (0, 1, 0.17)": 2.8}, "bowing_at_this_x_eV": 0.43, "end_members_gaps_in_this_structure_eV": {"SiS2": 3.84, "SiSe2": 2.64}, "mixing_energy_meV_per_atom": 1.7, "interaction_parameter_eV_per_shared_site": 0.026, "formation_energy_eV_per_atom": -0.516, "density_g_per_cm3": 3.51, "volume_Å3_per_atom": 27.65, "volume_above_vegards_law_percent": 0.3, "mean_nearest_neighbour_distances_Å": {"Si–S": 2.14, "Si–Se": 2.28}}, "structure": {"cell": {"a": 5.93, "b": 9.634, "c": 5.809}, "sites": [["Si", "4a", 0, 0, 0.25], [{"S": 0.111, "Se": 0.889}, "8j", 0.2142, 0.1233, 0]], "relaxed_in": "r²SCAN+rVV10", "starting_structure": "one between the relaxed SiS2 and SiSe2, both begun in the structure of SiS2, which is a measured one from the Crystallography Open Database"}, "ground_state": {"method": "r²SCAN+rVV10", "program": "dft", "energy_above_hull_meV_per_atom": 16}, "notes_on_the_results": {"notes": ["The bowing is of the gap from near k = (0.55, 0, 0) to zone-boundary point k = (0, 1, 0), which is 3.90 eV in SiS2 and 2.64 in SiSe2.", "Among measured and predicted phases the hull is of SiSe2 (P2_1/c) and SiS2 (P2_1/c), and lies 14 meV per atom below the end members in this structure, from which the mixing energy is taken.", "The structure is the supercell's average, in SiS2's symmetry, and the atoms lie up to 0.20 Å from its sites. A learned potential took the relaxation's first steps, and DFT finished it.", "The SiSe₂ on the hull lies 15 meV per atom below a measured form, which is in space group Ibam (COD 2107125).", "The SiS₂ on the hull lies 7 meV per atom below a measured form, which is in space group Ibam (COD 1010272)."]}, "run_times": {"this_property": ["r²SCAN+rVV10 single point, 4 runs (6 atoms): from 4 s (72 k-points, spin-polarised) to 11 s (144 k-points) on 4 vCPUs (AMD EPYC), summing to 32 s.", "r²SCAN+rVV10 relaxation, 4 runs (6 atoms): from 5 s (245 k-points, 2 steps) to 13 s (72 k-points, 10 steps) on 4 vCPUs (AMD EPYC), summing to 31 s.", "r²SCAN+rVV10 relaxation, 2 runs: 7 s (6 atoms, 245 k-points, 2 steps) and 4.1 min (108 atoms, 2×2×2 k-mesh, 7 steps) on 16 vCPUs.", "r²SCAN+rVV10 single point with band energies, 6 runs (6 atoms): from 4 s (72 k-points, bands at 11 k-points) to 8 s (72 k-points, bands at 78 k-points) on 4 vCPUs (AMD EPYC), summing to 34 s.", "r²SCAN+rVV10 single point with band energies (108 atoms, 1 k-point, bands at 4 k-points): 70 s on 16 vCPUs (AMD EPYC).", "The learned potential PET-MAD, first guess at the structure, which DFT may not use (6 atoms): 12 s on 4 vCPUs (AMD EPYC).", "The learned potential PET-MAD, relaxations of the shaken end members, with the choice of their supercell (108 atoms): 2.9 min on 4 vCPUs (AMD EPYC).", "HSE06 single point with band energies, 4 runs (6 atoms, bands at 5 k-points): from 7 s (32 k-points) to 19 s (18 k-points) on 16 vCPUs (AMD EPYC), summing to 51 s.", "icet and the learned potential PET-MAD, search for a special quasirandom structure, and its relaxation to start DFT from (108 atoms): 78 s on 4 vCPUs (AMD EPYC).", "r²SCAN+rVV10+SOC single point with band energies, 2 runs (6 atoms, 18 k-points, bands at 5 k-points): 7 to 10 s each on 4 vCPUs (AMD EPYC).", "HSE06 single point with unfolded bands (108 atoms, 1 k-point, bands at 3 k-points): 32 min on 32 vCPUs (AMD EPYC).", "Together these used 19 vCPU-hours.", "Its runs, timed or not, include those on its pure end members."]}}